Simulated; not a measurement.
{"formula": "TiMn6Si6", "space_group": "P6/mmm", "property": "electric field gradients and quadrupole couplings", "method": {"name": "r²SCAN", "program": "dft", "known_error": "In our tests on 74 crystals, none a known magnet or with a U, 83 quadrupole couplings lay typically 10% from the measured ones, but small ones can be far off, and in four salts with nearly degenerate d orbitals Fe's Mössbauer splittings were mostly 1.6 to 3 times too large."}, "notes": ["The gradients are for atoms at rest. Vzz is the tensor's principal value of largest size. A coupling is the size of eQVzz/h, for the isotope's tabulated quadrupole moment Q (Stone, IAEA, INDC(NDS)-0833, 2021). A site's number counts its element's sites in the structure's order.", "The gradients are those of the magnetic state, whose order, uneven filling of the orbitals or slight distortion can give a site a gradient or an asymmetry that the structure's symmetry forbids. Where it makes a site's atoms differ, the largest is given. An NQR line leaves out the hyperfine field of that order, which would split it.", "The remaining notes are on the crystal's structure and ground state.", "r²SCAN can give a metal moments that are too large, or that the real one lacks, and can choose the wrong order."], "caution": "Some of these results are doubtful; see the notes after them.", "structure": {"cell": {"a": 4.93, "c": 7.817}, "sites": [["Ti", "1a", 0, 0, 0], ["Mn", "6i", 0.5, 0, 0.249], ["Si", "2c", "1/3", "2/3", 0], ["Si", "2d", "1/3", "2/3", 0.5], ["Si", "2e", 0, 0, 0.3395]], "relaxed_in": "r²SCAN", "starting_structure": "a guess, made by putting other elements into a structure that a learned potential had relaxed, and scaling its cell"}, "values": {"sites": {"Ti": {"Vzz_1e21_V_per_m2": -0.84, "asymmetry": 0.0, "isotope": "49Ti", "quadrupole_coupling_size_MHz": 5.0, "highest_NQR_line_MHz": 1.07}, "Mn": {"Vzz_1e21_V_per_m2": -6.75, "asymmetry": 0.34, "Vzz_axis": "at right angles to c", "isotope": "55Mn", "quadrupole_coupling_size_MHz": 53.8, "highest_NQR_line_MHz": 15.8}, "Si1": {"Vzz_1e21_V_per_m2": -5.62, "asymmetry": 0.0}, "Si2": {"Vzz_1e21_V_per_m2": -7.42, "asymmetry": 0.0}, "Si3": {"Vzz_1e21_V_per_m2": -1.34, "asymmetry": 0.0}}}, "ground_state": {"method": "r²SCAN", "program": "dft", "energy_above_hull_meV_per_atom": 36, "magnetic_order": "antiferromagnetic"}, "notes_on_the_results": {"notes": ["By Löwdin's projections, Mn's d orbitals hold 5.97 electrons, and dxy + dx²−y² − (dxz + dyz)/2 − dz² is −0.08, with z along the axis of Vzz. These counts move charge from anions to cations, so they compare only between sites with like neighbours, and to about 0.03 electron. A positive imbalance makes Vzz more positive, but uneven p orbitals, which aren't counted, often outweigh it.", "At Ti, Si1, Si2 and Si3, a coarser mesh of k-points may change the gradient by up to a quarter, or by 0.04 × 10²¹ V/m² where it is small."]}, "run_times": {"this_property": ["r²SCAN single point with electric field gradients, 2 runs (26 atoms, spin-polarised): 14 s (243 k-points) and 28 s (484 k-points) on 16 vCPUs (AMD EPYC).", "r²SCAN single point (26 atoms, 400 k-points, spin-polarised): 32 s on 16 vCPUs (AMD EPYC).", "Together these used 20 vCPU-minutes."]}}